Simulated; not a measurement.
{"formula": "Al2CS", "space_group": "P-4m2", "property": "point defect", "of": {"defect": "interstitial C"}, "method": {"name": "r²SCAN supercell at one k-point, searched from several starting structures in PBEsol, corrected for its size, and set against HSE06's band edges", "program": "VASP 6.6.1, with our DFT code for the band edges and the permittivity, and pydefect 0.10.1 for the correction"}, "notes": ["Charges from +4 to 0 were calculated, in a supercell of 64 atoms whose images lie 10.3 Å apart. There, at one mean-value k-point, away from Γ, VASP relaxed 29 defect structures with PBEsol, and then, with r²SCAN, the best at each charge that the defect held. A relaxation stops, often at its first step in the second functional, once it is predicted to gain under 4 meV more in the first or 8 meV in the second, and that gain is counted. One that runs out of steps may have up to 50 meV left. The size correction (after Kumagai and Oba) uses a static permittivity of 9.4 to 11.0 by axis.", "Only its likeliest places were calculated, so a lower one may have been missed. Only the nearest neighbours are listed, so longer bonds may be left out."], "caution": "Some of these results are doubtful; see the notes after them.", "values": {"stable_charges": null, "transition_levels": null, "formation_energy_with_fermi_level_at_valence_band_top_eV": null, "formation_energy_with_fermi_level_in_mid_gap_eV": null}, "structure": {"cell": {"a": 3.443, "c": 5.131}, "sites": [["Al", "2g", 0, 0.5, 0.1885], ["C", "1a", 0, 0, 0], ["S", "1c", 0.5, 0.5, 0.5]], "relaxed_in": "r²SCAN", "starting_structure": "a calculated one from the Open Quantum Materials Database"}, "ground_state": {"method": "r²SCAN", "program": "our DFT code", "energy_above_hull_meV_per_atom": 48, "magnetic_order": "none"}, "notes_on_the_results": {"notes": ["The band edges are HSE06's, by our DFT code, 1.2 eV apart. Aligned by the mean electrostatic potential, HSE06's valence-band top lies 0.46 eV below r²SCAN's, and its conduction-band bottom 0.08 eV below r²SCAN's, whose gap is 0.80 eV with the supercell's settings. Unless it is said below, a deep level stays put while those edges move, so its depth changes by that edge's shift.", "The defect's levels aren't settled, since at a charge of +4 the whole cell rearranged. Started from the same rearrangement, the perfect supercell gains nothing that matters in PBEsol, so the rearrangement is the defect's own, and reaches too far for this cell.", "The study goes on without counting those runs of the defect, so none of the numbers below is settled. As the Fermi level rises through the gap, the defect's charge goes from +2 to +1, then 0. (+2/+1) is shallow: no deeper state of its electron was found, and a hydrogen-like model with a calculated band mass of 0.28 free-electron masses binds it by roughly 0.15 eV. (+1/0) is shallow: no deeper state of its electron was found, and a hydrogen-like model with a calculated band mass of 0.28 free-electron masses binds it by roughly 0.039 eV.", "At a charge of +2, it has 1 C at 1.27 Å.", "Formation energy, not settled: 1.14 eV with the Fermi level in mid-gap (−0.05 eV at the valence-band top and 2.14 eV at the conduction-band bottom), under the conditions of growth that favour the defect most, with a chemical potential, counted from the element at 0 K, of 0.00 eV for C, in equilibrium with elemental C. Under the conditions that favour it least, it costs 0.51 eV more. Where the energy is below zero, the defect would form until it had moved the Fermi level. These energies put the crystal 25 meV per atom above its competing phases of other formulas, which is within the functional's error, so it is taken as level with them, which narrows the chemical potentials' range or fixes them.", "At a charge of +4 at least one starting structure didn't settle, or rearranged the whole cell, and is left out. No run was made at a negative charge, since the search stops where PBEsol shows no level of the defect's own for more electrons, so such a state isn't ruled out.", "These further numbers aren't settled. Another state at a charge of +4 isn't counted, since the whole cell rearranged. If it is counted, then by r²SCAN's own states, at +4, +2, +1 and 0, the uncounted state at a charge of +4 misses being stable by 0.12 eV.", "The remaining notes are on the crystal's structure and ground state.", "The crystal lies 48 meV per atom above another structure of this formula, one from OQMD in space group I-42d.", "At its size, the gap in r²SCAN is typically 20 to 40% too narrow, by our tests, and can be under half the real one."], "on_the_method": {"known_error": "This sort of defect wasn't checked systematically, but donors' levels deeper than 0.1 eV were 0.4 eV from measured ones on average, and anion vacancies' 0.6 eV; formation energies were 0.5 eV off for Schottky and Frenkel pairs, nearly all in halides, and a like calculation of neutral oxygen vacancies was 0.8 eV off."}}, "run_times": {"this_property": ["Our DFT code, r²SCAN single point (4 atoms, 150 k-points): 5 s on 4 vCPUs (Intel Xeon).", "Our DFT code, HSE06 single point with band energies (4 atoms, 256 k-points, bands at 1 k-point): 13 s on 16 vCPUs (Intel Xeon).", "Our DFT code, r²SCAN single point with band energies (4 atoms, 432 k-points, bands at 4 k-points): 8 s on 4 vCPUs (Intel Xeon).", "Our DFT code, r²SCAN DFPT Γ-point phonons, permittivity and Born charges with their ground state (4 atoms, 256 k-points, further k-points of its own for the field's response): 20 s on 4 vCPUs (AMD EPYC).", "pydefect, finite-size charge corrections, 24 runs: 2 to 4 s each on 4 vCPUs, summing to 71 s.", "Its runs, timed or not, include those on the perfect crystal, and any on an element, but not those behind its hull of competing phases."]}}